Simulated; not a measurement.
{"formula": "MnInTaO6", "space_group": "P4_2nm", "property": "dielectric response", "method": {"name": "r²SCAN+U (U = 1.7 eV on Mn) finite displacements for the vibrations and the Born charges, by forces and Berry phases, and HSE06 perturbation theory for the electronic permittivity, at 0 K, in its magnetic order", "program": "dft", "known_error": "In our tests of this method on magnetic insulators in which HSE06 gave a value, most of them with a U, the electronic permittivity was typically 5% from the measured one (12 crystals, whose mean errors reached 10%), and the static one typically 7% (15, many measured at room temperature, whose mean errors reached 21%)."}, "notes": ["Perturbation theory here doesn't take r²SCAN with spin, so the electronic permittivity is HSE06's, on the same structure.", "The indices and the reflectance, at normal incidence, hold well below the gap and above the vibrations, and the polarisability is by Clausius and Mossotti's relation. A single permittivity is a mean over directions, and the single index and the reflectance follow from the mean electronic permittivity. The principal indices are listed lowest first, and the birefringence is their spread.", "Tensors have x along a and y in the plane of a and b, and a Born tensor is that of the atom at its site's listed position, with a row for each direction of the field. An element's sites are numbered in the structure's order.", "The listed frequencies are harmonic, at Γ and transverse, with each degenerate set given once. Stability away from Γ wasn't calculated.", "The static permittivity is for a cell that keeps its shape, so it leaves out any part from a piezoelectric strain.", "The values leave out spin–orbit coupling.", "The remaining notes are on the crystal's structure and ground state.", "In our tests on oxides, the gap in r²SCAN with a U missed measured ones by 0.5 eV on average, and was about as often too wide as too narrow.", "r²SCAN+U can choose the wrong magnetic order, or give one to a crystal that really has none."], "structure": {"cell": {"a": 4.682, "c": 9.207}, "sites": [["Mn", "2a", 0, 0, 0], ["In", "2a", 0, 0, 0.3323], ["Ta", "2a", 0, 0, 0.6637], ["O", "4c", 0.1802, 0.1802, 0.8382], ["O", "4c", 0.1996, 0.1996, 0.1505], ["O", "4c", 0.2125, 0.2125, 0.5139]], "relaxed_in": "r²SCAN+U (U = 1.7 eV on Mn)", "starting_structure": "a calculated one from the Alexandria database"}, "values": {"static_permittivity": 21.3, "electronic_permittivity": 5.54, "ionic_permittivity": 15.7, "refractive_index": 2.35, "principal_refractive_indices": [2.317, 2.317, 2.425], "birefringence": 0.107, "reflectance_below_the_gap": 0.163, "electronic_polarisability_Å3_per_formula_unit": 14.5, "static_permittivity_tensor": [[22.0, 0, 0], [0, 22.0, 0], [0, 0, 19.8]], "electronic_permittivity_tensor": [[5.37, 0, 0], [0, 5.37, 0], [0, 0, 5.88]], "born_charges_e": [{"site": "Mn", "mean": 4.82, "tensor": [[4.66, -0.97, 0], [-0.97, 4.66, 0], [0, 0, 5.14]]}, {"site": "In", "mean": 3.77, "tensor": [[3.66, -0.46, 0], [-0.46, 3.66, 0], [0, 0, 4.01]]}, {"site": "Ta", "mean": 7.29, "tensor": [[7.05, -1.0, 0], [-1.0, 7.05, 0], [0, 0, 7.77]]}, {"site": "O1", "mean": -2.51, "tensor": [[-1.93, -0.78, 0.01], [-0.78, -1.93, 0.01], [-0.02, -0.02, -3.68]]}, {"site": "O2", "mean": -2.69, "tensor": [[-2.87, -1.65, -0.52], [-1.65, -2.87, -0.52], [-0.61, -0.61, -2.34]]}, {"site": "O3", "mean": -2.73, "tensor": [[-2.88, -1.71, 0.93], [-1.71, -2.88, 0.93], [0.62, 0.62, -2.44]]}], "infrared_active_frequencies_cm-1": [77, 127, 176, 230, 234, 261, 284, 308, 341, 346, 421, 434, 448, 481, 500, 533, 551, 557, 590, 625, 701, 801], "permittivity_that_each_adds": [0.33, 0.05, 0.11, 4.59, 0.04, 0.57, 0.36, 2.06, 0.27, 1.98, 0.18, 2.42, 0.03, 0.0, 0.02, 1.6, 0.97, 0.07, 0.04, 0.0, 0.02, 0.01], "other_optical_frequencies_cm-1": [124, 135, 185, 215, 253, 312, 316, 411, 426, 471, 560, 615, 666, 716, 823], "highest_polar_longitudinal_frequency_cm-1": 809}, "ground_state": {"method": "r²SCAN+U", "program": "dft", "energy_above_hull_meV_per_atom": 62, "magnetic_order": "antiferromagnetic"}, "notes_on_the_results": {"notes": ["Of the 15.7 that the ions add to the mean permittivity, 4.59 comes from the vibration at 230 cm⁻¹ (kinetic energy 55% O, 31% Ta and 13% Mn), 2.42 from that at 434 cm⁻¹ (59% Mn and 41% O) and 2.06 from that at 308 cm⁻¹ (38% O, 28% Mn, 17% Ta and 17% In). The lowest vibration that adds 0.1 or more is at 77 cm⁻¹ (61% Ta and 32% In), and adds 0.33. The polar vibrations' mean frequency, weighted by what each adds and taken over inverse squares, is 264 cm⁻¹.", "The lowest optical vibration's kinetic energy is 61% Ta and 32% In, and the highest one's 98% O.", "For comparison, the crystal was relaxed again and calculated wholly in PBEsol, with a U of 3.9 eV on Mn. Its volume there is the same. Its gap on the k-mesh is then 1.21 eV. That gives a mean electronic permittivity of 6.89 and a static one of 21.7, with the lowest vibration at 76 cm⁻¹. That relaxation, and any run in PBEsol with phonons or Berry phases, count in this record's times, but not in its values."]}, "run_times": {"this_property": ["r²SCAN+U finite-difference Γ-point phonons with their ground state (36 atoms, 32 k-points, spin-polarised): 7.8 min on 16 vCPUs (Intel Xeon).", "r²SCAN+U single point with Berry-phase polarisation, 22 runs (36 atoms, 5×5×5 k-mesh, spin-polarised): 26 s to 3.0 min each on 16 vCPUs, summing to 32 min.", "HSE06 single point (36 atoms, 16 k-points, spin-polarised): 63 s on 16 vCPUs (Intel Xeon).", "HSE06 DFPT permittivity and Born charges with their ground state (36 atoms, 16 k-points, further k-points of its own for the field's response, spin-polarised): 6.3 min on 32 vCPUs (Intel Xeon).", "PBEsol+U single point (36 atoms, 32 k-points, spin-polarised): 29 s on 4 vCPUs (Intel Xeon).", "PBEsol+U single point (36 atoms, 100 k-points, spin-polarised): 28 s on 16 vCPUs (Intel Xeon).", "PBEsol+U relaxation (36 atoms, 32 k-points, spin-polarised, 5 steps): 16 s on 16 vCPUs (Intel Xeon).", "PBEsol+U single point with band energies, 2 runs (36 atoms, 100 k-points, spin-polarised): 16 s (bands at 3 k-points) and 55 s (bands at 39 k-points) on 16 vCPUs (Intel Xeon).", "PBEsol+U DFPT Γ-point phonons, permittivity and Born charges with their ground state (36 atoms, 75 k-points, further k-points of its own for the field's response, spin-polarised): 6.5 min on 16 vCPUs (Intel Xeon).", "Together these used 17 vCPU-hours."]}}